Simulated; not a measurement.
{"material": "amorphous Si₀.₈La₀.₂O₁.₉ on monolayer MoTe₂", "family": "amorphous insulators on monolayer channels", "design": {"channel": "MoTe2", "host": "Si", "guest": "La", "share": 0.2, "nitrogen": 0}, "what": "band alignment of amorphous Si₀.₈La₀.₂O₁.₉ and monolayer MoTe₂, as the mean of 16 stacks", "method": "A stack is periodic, with one perfect trigonal prismatic sheet of 12 formula units between the two faces of a film of the insulator. The film was melted and quenched alone by the learned potential PET-MAD, with every mass set to 25 u, and four hydrogens on each face, which extra anions balance (two H₂O in an oxide). Restraints kept it within 21 Å, the anions apart, and each hydrogen on an anion near its face. That potential, with D3's dispersion, laid the sheet on the film and set the stack's height. Then r²SCAN+rVV10 relaxed its atoms for up to about eight steps at Γ, and r²SCAN at one other k-point lined up the sheet and the film's middle by the potentials at their atoms. The insulator's edges are medians over 6 cells of the glass alone, which PET-MAD quenched and r²SCAN relaxed. They are from PBE0 with 1/ε∞ of exact exchange, in one snapshot of PET-MAD's zero-point and 300 K vibrations. The sheet is cut from the 2H crystal, as r²SCAN+rVV10 relaxes that. Its edges are the free sheet's in HSE06, each moved as spin–orbit coupling moves r²SCAN's. The code is our DFT code, but for the crystal, the spin–orbit shifts and the glass's ε∞, which are VASP's. The optical permittivity is from r²SCAN in VASP.", "check_against_measurements": {"summary": "This method failed its check, against 20 barriers for holes by photoemission on MoS₂ and WS₂ of one or more layers. A change of insulator was 1.31 eV off (root mean square), where 0.5 was allowed and predicting no change gives 1.28. The values were 1.0 eV off, and the worst, one each of TiO₂ and ZnO, 2.5 eV. Three changes of channel on silica were 0.95 eV off, against 0.57. Six conduction edges by internal photoemission were from 0.4 eV too low to 1.4 eV too high. These figures are from before hydrogen was tethered to the anions in the melt. The channel's gap, which the barrier for electrons subtracts, is unchecked, as are the density, the permittivity and the bonds.", "properties": {}}, "caveats": ["The barriers rest on the dipoles of the film's faces, which the potential and the assumed amount of hydrogen set, and the standard errors leave that out. The potential feels no long-range field, and nothing keeps a film unpolarised. So a stack's barriers are for the film's middle, between faces whose own can differ by 2 eV. An insulator that is grown on a sheet may meet it quite differently, and its screening of the sheet's gap isn't included.", "A stack has a gap if r²SCAN gives it over 0.3 eV at its one k-point. The others are averaged in, and the mean is unsound if they are the majority.", "By our own rule, a cell is partly crystallised if its cations' strongest Bragg peak is over half a perfect crystal's. Glassy ones have 0.15 to 0.4 of it, and some lie between.", "The hybrid's gaps of these glasses can miss those of real films by about 2 eV either way. Silica's is 9.9 eV against a measured 8.9 (Afanas'ev and Stesmans, 2000).", "The quick quench leaves defects in some films, such as molecules of water, or silicon with under four anions."], "against_photoemission": "This very pair wasn't compared. In the check's SiO₂ on multilayer MoTe₂, the insulator's conduction edge over the channel's valence edge is 0.28 eV below one group's measured value. This design may miss by another amount.", "percent_of_stacks_with_a_gap": 100.0, "channel_gap_ev": 1.373, "values": {"electron_barrier_ev": 2.299, "hole_barrier_ev": 4.497, "insulator_gap_ev": 8.169, "density_g_cm3": 3.149, "optical_permittivity": 2.517}, "standard_errors_of_sampling": {"electron_barrier_ev": 0.104, "hole_barrier_ev": 0.112, "insulator_gap_ev": 0.071, "density_g_cm3": 0.015, "optical_permittivity": 0.016}, "standard_deviation_between_stacks_ev": 0.397, "with_the_glass_edges_from": {"r2scan": {"electron_barrier_ev": 1.112, "hole_barrier_ev": 2.474}, "hse06": {"electron_barrier_ev": 1.587, "hole_barrier_ev": 3.273}, "dielectric_dependent_pbe0_at_rest": {"electron_barrier_ev": 2.396, "hole_barrier_ev": 4.669}}, "partly_crystallised_but_counted_with_the_rest": {"stacks": "0 of 16", "cells_of_the_glass": "0 of 6"}, "estimate_for_four_sheets": {"how": "No such stack was calculated. Four free sheets' edges are placed by the potentials at their outermost sheet's atoms, in the monolayer's line-up. They are from a 6×6 k-mesh, which can widen the gap by about 0.1 eV.", "electron_barrier_ev": 2.319, "hole_barrier_ev": 4.49, "channel_gap_ev": 1.36}, "definitions": "The barrier for holes is the channel's valence edge less the insulator's, and that for electrons is the insulator's conduction edge less the channel's. By our own rule, the glass's valence edge passes over one filled level for every 20 anions, which in oxides usually puts it 0.2 to 0.7 eV under the highest, and with nitrogen can put it further. Its conduction edge passes over up to as many empty levels that are spread over fewer than ten atoms.", "run_times": ["r²SCAN and HSE06 on the channel in our DFT code, 2 runs (3 to 12 atoms): 17 to 235 s each on 16 vCPUs (AMD EPYC, Intel Xeon).", "melt, quench and vibrations of the glass with PET-MAD, 6 runs (116 atoms): 2,178 to 2,872 s each on 4 vCPUs (AMD EPYC).", "r²SCAN relaxation of the glass in our DFT code, 6 runs (116 atoms): 149 to 492 s each on 16 vCPUs (AMD EPYC).", "levels of the glass in our DFT code, once with HSE06 and twice with dielectric-dependent PBE0, 6 runs (116 atoms): 288 to 485 s each on 16 vCPUs (AMD EPYC, Intel Xeon).", "melt and quench of the film with PET-MAD, 16 runs (157 atoms): 2,256 to 3,420 s each on 4 vCPUs (AMD EPYC).", "relaxation of the sheet on the film with PET-MAD and D3, 16 runs (193 atoms): 603 to 2,028 s each on 4 vCPUs (AMD EPYC).", "r²SCAN+rVV10 relaxation of the stack in our DFT code, 16 runs (193 atoms): 109 to 345 s each on 16 vCPUs (AMD EPYC, Intel Xeon)."]}